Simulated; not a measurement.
{"formula": "KCu5V3O13", "space_group": "P-1", "property": "electric field gradients and quadrupole couplings", "method": {"name": "r²SCAN+U (U = 3 eV on Cu and 1 eV on V)", "program": "dft", "known_error": "In our tests on 74 crystals, none a known magnet or with a U, 83 quadrupole couplings lay typically 10% from the measured ones, but small ones can be far off, and in four salts with nearly degenerate d orbitals Fe's Mössbauer splittings were mostly 1.6 to 3 times too large."}, "notes": ["The gradients are for atoms at rest. Vzz is the tensor's principal value of largest size. A coupling is the size of eQVzz/h, for the isotope's tabulated quadrupole moment Q (Stone, IAEA, INDC(NDS)-0833, 2021). A site's number counts its element's sites in the structure's order.", "The gradients are those of the magnetic state, whose order, uneven filling of the orbitals or slight distortion can give a site a gradient or an asymmetry that the structure's symmetry forbids. Where it makes a site's atoms differ, the largest is given. An NQR line leaves out the hyperfine field of that order, which would split it.", "The remaining notes are on the crystal's structure and ground state.", "In our tests on ten oxides and oxychlorides of divalent Cu, the gap in r²SCAN with a U missed measured ones by 0.4 eV on average, and was from 1.0 too narrow to 0.4 too wide.", "r²SCAN+U can choose the wrong magnetic order, or give one to a crystal that really has none."], "caution": "Some of these results are doubtful; see the notes after them.", "structure": {"cell": {"a": 6.068, "b": 8.233, "c": 10.714, "alpha": 97.92, "beta": 92.24, "gamma": 90.38}, "sites": [["K", "2i", 0.2467, 0.0188, 0.4013], ["Cu", "2i", 0.0004, 0.6033, 0.7711], ["Cu", "2i", 0.2335, 0.1108, 0.1074], ["Cu", "2i", 0.257, 0.3077, 0.6439], ["Cu", "2i", 0.2687, 0.3562, 0.9387], ["Cu", "2i", 0.4928, 0.3942, 0.2333], ["V", "2i", 0.2425, 0.6256, 0.4942], ["V", "2i", 0.2562, 0.683, 0.1198], ["V", "2i", 0.256, 0.9732, 0.7866], ["O", "2i", 0.0082, 0.7307, 0.4689], ["O", "2i", 0.0187, 0.6272, 0.1879], ["O", "2i", 0.0248, 0.8469, 0.777], ["O", "2i", 0.2405, 0.3441, 0.1177], ["O", "2i", 0.2416, 0.884, 0.1188], ["O", "2i", 0.2467, 0.5499, 0.6549], ["O", "2i", 0.2507, 0.0772, 0.662], ["O", "2i", 0.2559, 0.464, 0.3821], ["O", "2i", 0.2673, 0.1153, 0.9221], ["O", "2i", 0.2673, 0.593, 0.9659], ["O", "2i", 0.4574, 0.7477, 0.4803], ["O", "2i", 0.4805, 0.8472, 0.7767], ["O", "2i", 0.4927, 0.3648, 0.7986]], "relaxed_in": "r²SCAN+U (U = 3 eV on Cu and 1 eV on V)", "starting_structure": "a measured one from the Crystallography Open Database"}, "values": {"sites": {"K": {"Vzz_1e21_V_per_m2": -0.86, "asymmetry": 0.42, "isotope": "39K", "quadrupole_coupling_size_MHz": 1.26, "highest_NQR_line_MHz": 0.649}, "Cu1": {"Vzz_1e21_V_per_m2": -17.8, "asymmetry": 0.54, "Vzz_axis": "at 90° to its shortest bond (to O)", "isotope": "63Cu", "quadrupole_coupling_size_MHz": 94.5, "highest_NQR_line_MHz": 49.5}, "Cu2": {"Vzz_1e21_V_per_m2": 19.4, "asymmetry": 0.34, "Vzz_axis": "along b (towards a neighbouring O)", "isotope": "63Cu", "quadrupole_coupling_size_MHz": 103, "highest_NQR_line_MHz": 52.7}, "Cu3": {"Vzz_1e21_V_per_m2": -20.0, "asymmetry": 0.46, "Vzz_axis": "at 88° to its shortest bond (to O)", "isotope": "63Cu", "quadrupole_coupling_size_MHz": 107, "highest_NQR_line_MHz": 55.1}, "Cu4": {"Vzz_1e21_V_per_m2": -16.7, "asymmetry": 0.93, "Vzz_axis": "at 89° to its shortest bond (to O)", "isotope": "63Cu", "quadrupole_coupling_size_MHz": 88.6, "highest_NQR_line_MHz": 50.3}, "Cu5": {"Vzz_1e21_V_per_m2": -17.0, "asymmetry": 0.7, "Vzz_axis": "at 89° to its shortest bond (to O)", "isotope": "63Cu", "quadrupole_coupling_size_MHz": 90.3, "highest_NQR_line_MHz": 48.7}, "V1": {"Vzz_1e21_V_per_m2": 2.19, "asymmetry": 0.51, "isotope": "51V", "quadrupole_coupling_size_MHz": 2.75, "highest_NQR_line_MHz": 0.573}, "V2": {"Vzz_1e21_V_per_m2": -1.94, "asymmetry": 0.86, "isotope": "51V", "quadrupole_coupling_size_MHz": 2.44, "highest_NQR_line_MHz": 0.482}, "V3": {"Vzz_1e21_V_per_m2": -0.9, "asymmetry": 0.28, "isotope": "51V", "quadrupole_coupling_size_MHz": 1.13, "highest_NQR_line_MHz": 0.24}, "O1": {"Vzz_1e21_V_per_m2": 4.22, "asymmetry": 0.79, "isotope": "17O", "quadrupole_coupling_size_MHz": 2.61, "highest_NQR_line_MHz": 0.715}, "O2": {"Vzz_1e21_V_per_m2": -3.5, "asymmetry": 0.68, "isotope": "17O", "quadrupole_coupling_size_MHz": 2.17, "highest_NQR_line_MHz": 0.604}, "O3": {"Vzz_1e21_V_per_m2": -4.44, "asymmetry": 0.45, "isotope": "17O", "quadrupole_coupling_size_MHz": 2.75, "highest_NQR_line_MHz": 0.795}, "O4": {"Vzz_1e21_V_per_m2": 2.51, "asymmetry": 0.53, "isotope": "17O", "quadrupole_coupling_size_MHz": 1.56, "highest_NQR_line_MHz": 0.445}, "O5": {"Vzz_1e21_V_per_m2": 4.35, "asymmetry": 0.44, "isotope": "17O", "quadrupole_coupling_size_MHz": 2.69, "highest_NQR_line_MHz": 0.78}, "O6": {"Vzz_1e21_V_per_m2": 1.05, "asymmetry": 0.42, "isotope": "17O", "quadrupole_coupling_size_MHz": 0.649, "highest_NQR_line_MHz": 0.188}, "O7": {"Vzz_1e21_V_per_m2": 4.56, "asymmetry": 0.24, "isotope": "17O", "quadrupole_coupling_size_MHz": 2.82, "highest_NQR_line_MHz": 0.837}, "O8": {"Vzz_1e21_V_per_m2": -1.96, "asymmetry": 0.79, "isotope": "17O", "quadrupole_coupling_size_MHz": 1.22, "highest_NQR_line_MHz": 0.333}, "O9": {"Vzz_1e21_V_per_m2": -4.97, "asymmetry": 0.37, "isotope": "17O", "quadrupole_coupling_size_MHz": 3.08, "highest_NQR_line_MHz": 0.9}, "O10": {"Vzz_1e21_V_per_m2": 3.57, "asymmetry": 0.4, "isotope": "17O", "quadrupole_coupling_size_MHz": 2.21, "highest_NQR_line_MHz": 0.644}, "O11": {"Vzz_1e21_V_per_m2": -2.31, "asymmetry": 0.64, "isotope": "17O", "quadrupole_coupling_size_MHz": 1.43, "highest_NQR_line_MHz": 0.402}, "O12": {"Vzz_1e21_V_per_m2": -4.2, "asymmetry": 0.74, "isotope": "17O", "quadrupole_coupling_size_MHz": 2.6, "highest_NQR_line_MHz": 0.718}, "O13": {"Vzz_1e21_V_per_m2": -2.69, "asymmetry": 0.66, "isotope": "17O", "quadrupole_coupling_size_MHz": 1.66, "highest_NQR_line_MHz": 0.466}}}, "ground_state": {"method": "r²SCAN+U", "program": "dft", "energy_above_hull_meV_per_atom": 3, "magnetic_order": "antiferromagnetic"}, "notes_on_the_results": {"notes": ["By Löwdin's projections, Cu1's d orbitals hold 9.25 electrons, and dxy + dx²−y² − (dxz + dyz)/2 − dz² is −0.64, with z along the axis of Vzz; Cu2's d orbitals hold 9.24 electrons, and dxy + dx²−y² − (dxz + dyz)/2 − dz² is +0.66, with z along the axis of Vzz; Cu3's d orbitals hold 9.23 electrons, and dxy + dx²−y² − (dxz + dyz)/2 − dz² is −0.66, with z along the axis of Vzz. These counts move charge from anions to cations, so they compare only between sites with like neighbours, and to about 0.03 electron. A positive imbalance makes Vzz more positive, but uneven p orbitals, which aren't counted, often outweigh it.", "Where the asymmetry is near 1, Vzz's sign and axis say little.", "The remaining notes are on the crystal's structure and ground state.", "The electrons with a U may settle in several states, and this is the lowest that a search found in this cell."]}, "run_times": {"this_property": ["r²SCAN+U single point with electric field gradients (88 atoms, 48 k-points, spin-polarised): 11 min on 32 vCPUs (Intel Xeon).", "r²SCAN+U single point (88 atoms, 48 k-points, spin-polarised): 9.8 min on 32 vCPUs (Intel Xeon).", "Together these used 11 vCPU-hours."]}}